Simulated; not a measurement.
{"film": "fluorosilicate glass (SiOF) with 7% F", "guest": "Ag", "charge": "+1", "method": "Plane-wave PAW DFT in our DFT code, at Γ, in fixed periodic cells with one added atom of the guest. Many starts were proposed by a learned potential, and r²SCAN found every structure here, with a cutoff of 330 eV, coarse grids and a held total spin. Energies are single points at those structures, with a free spin and the program's search for lower electronic states, in r²SCAN, r²SCAN+rVV10 and PBEsol at 570 eV, and in HSE06 and DD-PBE0 at 510 eV. (The cutoffs are smooth, and the program's warnings quote their upper ends, 10% higher.) Another method may prefer another site, spin or path than r²SCAN's. DD-PBE0 is PBE0 with 1/ε∞ of exact exchange, here 0.48. A full shell with a wide gap was tested for a magnetic state only in r²SCAN. There is no spin–orbit coupling, and no thermal or zero-point term. A cell's highest filled and lowest empty Kohn–Sham levels are given where they lie at the guest, shifted for its images, which can put them outside the gap.", "cells": "The film is modelled by 5 periodic cells, with no surface, which were chosen from 12 for a low energy and a wide gap. Each was built from chosen groups, with no dangling bond, by Wooten, Winer and Weaire's bond switching on our own rough springs, at a chosen 2.1 g/cm³, so its chemistry is assumed, and a deposited film has more defects. The learned potential PET-MAD-S 1.6 then relaxed each, with or without a brief anneal, and kept whichever of 50 or more local disturbances lowered it, and r²SCAN+rVV10 relaxed it to zero stress. This record uses 3 of them.", "check_against_measurements": "This film and charge haven't been checked. In the method's main check, which it missed, singly charged ions' barriers in SiO₂ and As₂Se₃ were about a quarter too low. Six looser comparisons were from 56% too low to 31% too high, and four disputed or doubtful measurements were missed by factors of 2 to 9.", "known_errors": "Cells' barriers scatter by a median 21% of their mean. A missed chain leaves a barrier too high, and a missed site too low. Searched twice as hard from another seed, 11 barriers under 2.8 eV moved by a mean of 7% (37% at worst). Higher ones are usually too high: 11 moved by a mean of 12% (39% at worst), mostly downwards. The RPA, at r²SCAN's structures, differed from 113 full shells' barriers by a mean of 4%, and VASP's r²SCAN from 14 barriers by 1%. In cells four times as large, 9 barriers at charge +1 moved by a mean of 1.4%, and 3 other saddles weren't found again. Real films have rarer and deeper traps, and other defects, than a few small cells do.", "film_alone": {"atoms_in_a_cell": {"Si": 36, "F": 8, "O": 68}, "density_g_per_cm3": 2.2, "r²SCAN_permittivity_at_Γ_as_a_median_of_three_cells": {"static": 3.58, "optical": 2.07}, "gap_at_Γ_eV": {"r²SCAN": 6.57, "r²SCAN+rVV10": 6.45, "PBEsol": 5.86, "HSE06": 7.68, "DD-PBE0": 10.86}}, "definitions": "A cell's barrier is the highest top on the lowest chain of hops found that takes the guest from its lowest site to a site at least 10 Å away, and counts from the lowest site. The search, in r²SCAN, pulled the guest from the low sites in many directions, ran elastic bands between some of them, converged the saddles that mattered, and relaxed to both sides of each. The other methods were run only at the first site and r²SCAN's one or two highest tops, so they can miss their own highest. It's that atom's own barrier, with no field and no other defect. The charge is the whole cell's, and the barrier has no correction for its images. The film's strain energy is that of its atoms as they stand, with the guest taken away, over the untouched film. Its lasting change compares the last site with the first, each emptied and relaxed. Two of the film's atoms count as bonded up to 0.33 Å over their covalent radii's sum, unless both are Si, Ge, B or P and they share two or more N, O or C neighbours. A bond is listed as broken or made only if their distance also changes by over 0.5 Å, and a metal's contacts with metals, Si or Ge aren't listed.", "this_charge's_mean_energy_over_the_stablest_at_mid-gap_eV": {"r²SCAN": 0.0, "HSE06": 0.0}, "mean_barrier_eV": {"r²SCAN": 0.52, "r²SCAN+rVV10": 0.53, "PBEsol": 0.46, "HSE06": 0.51, "DD-PBE0": 0.53}, "methods_spread_percent_of_r²SCAN's": 13, "methods_agree_on_the_cells'_order": true, "rates": {"about": "log₁₀ of the rate a second of such a move, from each method's mean barrier, with an assumed prefactor of 10¹³ a second, no field, and the film and the charge unchanged. An error of 0.2 eV is 1.5 powers of ten at 400 °C.", "100 °C": {"r²SCAN": 6.0, "r²SCAN+rVV10": 5.8, "PBEsol": 6.8, "HSE06": 6.1, "DD-PBE0": 5.8, "r²SCAN's_slowest_and_fastest_cells": [5.0, 7.6]}, "400 °C": {"r²SCAN": 9.1, "r²SCAN+rVV10": 9.0, "PBEsol": 9.6, "HSE06": 9.2, "DD-PBE0": 9.0, "r²SCAN's_slowest_and_fastest_cells": [8.5, 10.0]}}, "by_cell": {"cell 1": {"search": "198 pulls and 8 bands met 22 sites and 9 converged saddles, in 4,128 force calls, of which the last 3,624 gained little or nothing.", "barrier_eV": {"r²SCAN": 0.58, "r²SCAN+rVV10": 0.6, "PBEsol": 0.52, "HSE06": 0.45, "DD-PBE0": 0.48, "RPA on r²SCAN's orbitals, at Γ only, with a screening cutoff of 400 eV": 0.53}, "r²SCAN": {"lowest_site": {"film's_bonds_changed": "none", "neighbours_Å": "O 2.39, O 2.45, F 2.56, F 2.59", "guest's_Bader_charge_e": 0.81, "cell's_moment_μB": 0, "highest_filled_level": {"over_the_film's_valence_edge_eV": -0.63, "share_on_the_guest": 0.69}, "lowest_empty_level": {"over_the_film's_valence_edge_eV": 4.32, "share_on_the_guest": 0.49}, "film's_strain_energy_eV": 0.34, "atoms_within_3.6_Å_of_the_guest_xyz": "O -2.25 0.78 0.17; O 0.26 -2.42 0.25; F 0.34 -0.13 2.54; F 1.06 1.32 -1.96; O 2.29 -1.41 -0.99; O -2.39 -1.20 -1.52; Si -2.83 0.35 -1.29; Si 1.89 -2.54 0.10; O -1.83 -2.11 1.74; O -2.10 1.29 -2.36; Si -0.91 -3.25 1.07; O -1.54 2.67 1.80"}, "highest_top": {"distance_from_the_lowest_site_Å": 4.2, "film's_bonds_changed_since_then": "none", "neighbours_Å": "O 2.31, F 2.32", "guest's_Bader_charge_e": 0.82, "cell's_moment_μB": 0, "lowest_empty_level": {"over_the_film's_valence_edge_eV": 3.34, "share_on_the_guest": 0.63}, "film's_strain_energy_eV": 0.33, "atoms_within_3.6_Å_of_the_guest_xyz": "O -1.86 -1.01 0.93; F 0.45 1.46 -1.75; O -1.91 1.49 1.72; Si -2.81 0.34 1.03; O -3.21 0.84 -0.43; O 0.73 0.02 3.36; Si -1.75 -2.27 2.02; O -0.50 -3.16 1.55"}, "hops": [{"top_eV": 0.58, "neighbours_at_the_top_Å": "O 2.31, F 2.32", "next_site_eV": 0.12, "neighbours_there_Å": "O 2.49, F 2.51, O 2.55", "guest_moves_Å": 6.0, "film's_largest_move_Å": 0.2}, {"top_eV": 0.36, "neighbours_at_the_top_Å": "O 2.38, F 2.39", "next_site_eV": 0.23, "neighbours_there_Å": "O 2.46, O 2.54, O 2.64", "guest_moves_Å": 3.4, "film's_largest_move_Å": 0.3}, {"top_eV": 0.35, "neighbours_at_the_top_Å": "O 2.55, O 2.71", "next_site_eV": 0.29, "neighbours_there_Å": "O 2.47, O 2.48, O 2.62", "guest_moves_Å": 2.9, "film's_largest_move_Å": 0.3}], "film's_bonds_changed_at_the_end": "none", "lasting_change_in_the_film_eV": 0.0}}, "cell 2": {"search": "49 pulls and 6 bands met 24 sites and 7 converged saddles, in 1,595 force calls, until nothing was left to try.", "barrier_eV": {"r²SCAN": 0.4, "r²SCAN+rVV10": 0.41, "PBEsol": 0.37, "HSE06": 0.41, "DD-PBE0": 0.43}, "r²SCAN": {"lowest_site": {"film's_bonds_changed": "none", "neighbours_Å": "O 2.34, O 2.39, F 2.60, O 2.63", "guest's_Bader_charge_e": 0.79, "cell's_moment_μB": 0, "highest_filled_level": {"over_the_film's_valence_edge_eV": -0.5, "share_on_the_guest": 0.71}, "lowest_empty_level": {"over_the_film's_valence_edge_eV": 4.39, "share_on_the_guest": 0.5}, "film's_strain_energy_eV": 0.36, "atoms_within_3.6_Å_of_the_guest_xyz": "O 1.85 0.13 1.43; O -2.37 -0.26 -0.09; F 1.52 -1.90 -0.91; O -1.14 -1.98 1.29; O -1.64 1.06 -2.13; O 2.84 0.90 -0.86; F -0.01 -0.08 3.13; Si -2.65 -1.52 0.90; Si 3.24 0.34 0.60; Si -2.98 0.59 -1.34; Si 1.55 0.13 3.06; O 1.92 -0.34 -2.93; Si 1.62 -1.87 -2.51"}, "highest_top": {"distance_from_the_lowest_site_Å": 2.7, "film's_bonds_changed_since_then": "none", "neighbours_Å": "O 2.42, O 2.43, O 2.57", "guest's_Bader_charge_e": 0.79, "cell's_moment_μB": 0, "lowest_empty_level": {"over_the_film's_valence_edge_eV": 3.71, "share_on_the_guest": 0.59}, "film's_strain_energy_eV": 0.43, "atoms_within_3.6_Å_of_the_guest_xyz": "O 0.18 2.22 0.94; O 0.26 0.25 -2.40; O -1.50 -1.33 -1.61; O 1.83 0.84 2.37; Si 1.74 2.20 1.48; Si -1.05 -0.54 -2.95; O 2.90 -1.64 -0.52; O 2.67 2.14 0.17; Si -2.84 -1.97 -0.92; Si -1.12 3.11 1.41; O 1.88 -2.52 1.74"}, "hops": [{"top_eV": 0.4, "neighbours_at_the_top_Å": "O 2.42, O 2.43, O 2.57", "next_site_eV": 0.17, "neighbours_there_Å": "O 2.32, O 2.44, O 2.59", "guest_moves_Å": 5.4, "film's_largest_move_Å": 0.3}, {"top_eV": 0.33, "neighbours_at_the_top_Å": "O 2.19, O 2.24", "next_site_eV": 0.14, "neighbours_there_Å": "O 2.47, O 2.49, O 2.60, O 2.70", "guest_moves_Å": 3.5, "film's_largest_move_Å": 0.2}, {"top_eV": 0.39, "neighbours_at_the_top_Å": "O 2.27, O 2.37, O 2.49", "next_site_eV": 0.0, "neighbours_there_Å": "O 2.34, O 2.39, F 2.60, O 2.63", "guest_moves_Å": 4.0, "film's_largest_move_Å": 0.3}], "film's_bonds_changed_at_the_end": "none", "lasting_change_in_the_film_eV": 0.0}}, "cell 3": {"search": "163 pulls and 12 bands met 27 sites and 15 converged saddles, in 4,655 force calls, of which the last 3,668 gained little or nothing.", "barrier_eV": {"r²SCAN": 0.6, "r²SCAN+rVV10": 0.58, "PBEsol": 0.5, "HSE06": 0.67, "DD-PBE0": 0.68}, "r²SCAN": {"lowest_site": {"film's_bonds_changed": "none", "neighbours_Å": "O 2.38, O 2.40, O 2.45, O 2.69", "guest's_Bader_charge_e": 0.77, "cell's_moment_μB": 0, "highest_filled_level": {"over_the_film's_valence_edge_eV": -0.68, "share_on_the_guest": 0.66}, "lowest_empty_level": {"over_the_film's_valence_edge_eV": 4.3, "share_on_the_guest": 0.46}, "film's_strain_energy_eV": 0.33, "atoms_within_3.6_Å_of_the_guest_xyz": "O 1.50 -0.21 -1.84; O -0.74 2.28 0.10; O -0.62 -2.05 1.19; O 0.07 -0.11 2.69; F 2.99 0.65 0.01; Si -0.85 -1.45 2.69; O -2.68 1.03 1.47; Si -1.97 2.44 1.19; Si 0.28 -3.31 0.64; Si 3.06 0.19 -1.50; O 0.08 -3.29 -0.95; O -0.65 -0.89 -3.32; Si 0.92 -0.48 -3.35; Si 0.33 3.54 -0.15"}, "highest_top": {"distance_from_the_lowest_site_Å": 4.8, "film's_bonds_changed_since_then": "none", "neighbours_Å": "O 2.28, O 2.42, O 2.44, O 2.66, O 2.71", "guest's_Bader_charge_e": 0.73, "cell's_moment_μB": 0, "highest_filled_level": {"over_the_film's_valence_edge_eV": -0.63, "share_on_the_guest": 0.58}, "lowest_empty_level": {"over_the_film's_valence_edge_eV": 4.39, "share_on_the_guest": 0.44}, "film's_strain_energy_eV": 0.41, "atoms_within_3.6_Å_of_the_guest_xyz": "O -1.43 1.24 1.28; O 1.68 1.08 -1.37; O -0.74 -2.28 -0.44; O -0.31 2.58 -0.58; O 1.37 -1.45 -1.82; Si 0.80 -2.61 -0.81; O -1.93 -1.31 1.64; Si 2.51 -0.28 -1.65; O 1.68 -2.48 0.56; Si -1.27 2.77 0.71; Si 1.18 2.63 -1.23; Si -2.52 0.18 1.89; Si -1.97 -2.57 0.61; O 3.35 -0.67 -0.33"}, "hops": [{"top_eV": 0.6, "neighbours_at_the_top_Å": "O 2.28, O 2.42, O 2.44, O 2.66, O 2.71", "next_site_eV": 0.1, "neighbours_there_Å": "F 2.46, O 2.52, O 2.52, O 2.65", "guest_moves_Å": 6.5, "film's_largest_move_Å": 0.3, "lesser_sites_passed": 1}, {"top_eV": 0.36, "neighbours_at_the_top_Å": "O 2.50", "next_site_eV": 0.29, "neighbours_there_Å": "O 2.54, O 2.58, O 2.67, O 2.69", "guest_moves_Å": 2.6, "film's_largest_move_Å": 0.4}, {"top_eV": 0.42, "neighbours_at_the_top_Å": "O 2.27, O 2.35, O 2.47", "next_site_eV": 0.12, "neighbours_there_Å": "O 2.50, O 2.50, O 2.54, O 2.54, O 2.70", "guest_moves_Å": 2.9, "film's_largest_move_Å": 0.4}], "film's_bonds_changed_at_the_end": "none", "lasting_change_in_the_film_eV": 0.0}}}, "run_times": ["further relaxations at one charge, in r²SCAN at the searches' cutoff, in our DFT code, 3 runs (113 atoms): 54 to 60 s each on one H100.", "a stretch of the search for hops, in r²SCAN at the searches' cutoff, in our DFT code, 3 runs (113 atoms): 228 to 641 s each on one H100.", "single points in r²SCAN, with the search for lower states, in our DFT code, 6 runs (112 to 113 atoms): 143 to 500 s each on 8 vCPUs (AMD EPYC 9755, Intel Xeon 6975P-C, Intel Xeon Platinum 8259CL).", "single points in r²SCAN, then r²SCAN+rVV10, then PBEsol, with the search for lower states, in our DFT code, 8 runs (113 atoms): 134 to 193 s each on 8 vCPUs (AMD EPYC 9755, Intel Xeon 6975P-C, Intel Xeon Platinum 8488C).", "single points in HSE06, then DD-PBE0, with the search for lower states, in our DFT code, 8 runs (113 atoms): 15 to 29 s each on one H100.", "relaxations of the film with the guest taken out, in r²SCAN at the searches' cutoff, in our DFT code, 3 runs (112 atoms): 116 to 160 s each on 4 vCPUs (AMD EPYC 9755).", "single point with r²SCAN, then the RPA, in our DFT code, 2 runs (113 atoms): 53 s each on one H100."]}